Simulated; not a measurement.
{"formula": "Rb3Mn2PdCl9", "space_group": "P-3m1", "property": "refractive index and optical absorption", "method": {"name": "r²SCAN+U+rVV10 by independent particles, moved to HSE06's gap, without excitons, local fields, phonons or spin–orbit coupling", "program": "dft", "known_error": "We have no test on magnets, and in our tests on 54 other crystals with direct gaps over 1.2 eV, it missed the refractive index measured below the gap by 3% on average."}, "notes": ["In a magnet one shift for all transitions is crude, and those within an ion's own shell, which colour many such crystals, are missing.", "The onsets share the error of HSE06's gap. In our tests on 44 magnetic insulators of 3d metals, HSE06 missed the measured gap, mostly an edge of absorption, by 0.7 eV on average, and was usually too wide.", "The remaining notes are on the crystal's structure and ground state.", "r²SCAN+U+rVV10 can choose the wrong magnetic order, or give one to a crystal that really has none."], "caution": "The crystal's structure or ground state is in some doubt; see the notes after the results.", "structure": {"cell": {"a": 7.066, "c": 8.654}, "sites": [["Rb", "1a", 0, 0, 0], ["Rb", "2d", "1/3", "2/3", 0.3363], ["Mn", "2d", "1/3", "2/3", 0.832], ["Pd", "1b", 0, 0, 0.5], ["Cl", "3e", 0.5, 0, 0], ["Cl", "6i", 0.1673, 0.8327, 0.6681]], "relaxed_in": "r²SCAN+U+rVV10 (U = 1.7 eV on Mn)", "starting_structure": "a calculated one from the Alexandria database"}, "values": {"refractive_index_at_long_wavelengths": 1.95, "electronic_permittivity": 3.81, "refractive_index_at_589_nm": 2.14, "refractive_index_at_589_nm_by_polarisation": {"across c": 2.16, "along c": 2.09}, "birefringence_at_long_wavelengths": 0.019, "birefringence_at_589_nm": 0.074, "abbe_number": null, "onset_of_direct_absorption_at_1_per_μm_eV": 2.39, "onset_above_band_gap_eV": 0.12, "onset_of_direct_absorption_at_10_per_μm_eV": 2.84, "direct_absorption_at_589_nm_per_μm": 0, "efficiency_of_an_ideal_solar_cell_0.5_μm_thick_by_direct_absorption_percent": 14.2}, "ground_state": {"method": "r²SCAN+U+rVV10", "program": "dft", "energy_above_hull_meV_per_atom": 15, "magnetic_order": "antiferromagnetic"}, "notes_on_the_results": {"notes": ["Every transition is moved up by 1.06 eV, which makes the least direct gap 2.26 eV, as in HSE06. That is also its band gap.", "The transition across r²SCAN+U+rVV10's least direct gap is forbidden or nearly so: its Kane energy 2|p|²/m is under 0.01 eV. The first transition at that point whose mean Kane energy is 1 eV or more lies 1.22 eV higher.", "The polarisations' onsets lie close together: their spread, from where one reaches 1 per μm to where all do, is 0.01 eV.", "Up to 9 eV, the mean ε₂, smoothed by 0.1 eV, has peaks of 3.1 at 3.0 eV, 5.1 at 3.5 eV, 2.0 at 6.1 eV and 2.7 at 7.1 eV.", "The mean index rises by 0.2617 from 656 to 486 nm, for an Abbe number of 4.3, which doesn't count, since the crystal absorbs at or near those wavelengths.", "Sunlight (AM1.5G) offers 9.5 mA/cm² above the band gap of 2.26 eV, of which a film 500 nm thick on a mirror, with no reflection at its front, absorbs 7.8. With only the radiative loss of a perfect absorber with that gap, a film's efficiency would be 14.2%.", "The remaining notes are on the crystal's structure and ground state.", "The crystal has moments on Pd, which has no U, and in our tests on such compounds the gap in r²SCAN+U+rVV10 was typically a third of HSE06's."]}, "run_times": {"this_property": ["HSE06 single point with band energies (30 atoms, 9 k-points, bands at 4 k-points, spin-polarised): 2.8 min on 16 vCPUs (Intel Xeon).", "r²SCAN+U+rVV10 single point with independent-particle optics (30 atoms, 72 k-points, 304 bands, k·p interpolation between the k-points, spin-polarised): 3.2 min on 16 vCPUs (Intel Xeon).", "r²SCAN+U+rVV10 single point with independent-particle optics (30 atoms, 72 k-points, 1 k-point for the optics, 75 empty bands, spin-polarised): 55 s on 16 vCPUs (AMD EPYC).", "Together these used 1.9 vCPU-hours."]}}